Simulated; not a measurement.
{"formula": "RbYMnWO6", "space_group": "P2_1", "property": "orbital make-up of the electronic states", "method": {"name": "r²SCAN+U (U = 1.7 eV on Mn and 3 eV on W), with Löwdin's projections of the states", "program": "our DFT code", "known_error": "In our tests on eleven compounds of Cr to Ni, VASP's U, which acts on other orbitals than our DFT code's, gave the d states 1 to 9 points more of the valence edge, in one made the lowest empty state another band's, and moved the d states' centre up by up to 0.4 eV and the anion's p down by up to 0.6 in the five where those were compared, while another choice of orbitals often changes a share by 10 to 60% of itself."}, "notes": ["Our DFT code projects the states on free atoms' orbitals, made orthogonal by Löwdin's method, and our own script averages over energy, so counts and shares are approximate.", "A shell's centre is the mean energy of the middle 80% of its filled states, over all its element's atoms, and its marks are the means around their 10% and 90% points. Its count includes its share of the bonds, so a formally empty shell has one too.", "What a shell has below the lowest energy that is counted, as in the 2s bands of N, O and F, is left out, so its count can be short.", "Energies are from the valence-band top, and states are counted down to −12 eV, or −17 for Rb 4p. A shell may have gaps between its marks, so its centre is a mean and needn't be a level. Weight in a distant band can pull a mark far out, and the centre too.", "The U lowers the filled states of the shell that it acts on and raises the empty ones, so these figures depend on its size.", "The shares of the highest filled and the lowest empty state are means over any states that are degenerate with them. Those within 0.3 eV can differ, since a flatter band nearby can outweigh that state.", "The rest of the states lies in shells that aren't named, such as most elements' outer s, or in no orbital, as between the atoms. Most metals' empty p shells aren't projected on, so their neighbours' counts and shares take in part of that weight.", "The d shell of Y is wide enough to take in part of the neighbours' states, so its weight in the filled states can be too high.", "These states are calculated without spin–orbit coupling, which would split Rb 4p and W 5d.", "The remaining notes are on the crystal's structure and ground state.", "In our tests on oxides of divalent Mn or Ni, the gap in r²SCAN with a U was mostly too narrow, by up to 1.8 eV.", "r²SCAN+U can choose the wrong magnetic order, or give one to a crystal that really has none."], "values": {"filled_shells": {"Rb 4p": {"electrons_per_atom": 6.0, "centre_eV": -10.48, "lower_mark_eV": -10.8, "upper_mark_eV": -10.2}, "Y 4d": {"electrons_per_atom": 1.1, "centre_eV": -3.98, "lower_mark_eV": -6.0, "upper_mark_eV": -2.1}, "Mn 3d": {"electrons_per_atom": 5.2, "centre_eV": -2.74, "lower_mark_eV": -5.2, "upper_mark_eV": -0.5}, "W 5d": {"electrons_per_atom": 3.0, "centre_eV": -5.37, "lower_mark_eV": -6.3, "upper_mark_eV": -3.6}, "O 2p": {"electrons_per_atom": 5.0, "centre_eV": -3.54, "lower_mark_eV": -5.8, "upper_mark_eV": -1.7}}, "shares_within_0.3_eV_of_the_valence_band_top_percent": {"Mn 3d": 49, "O 2p": 40, "W 5d": 5, "Y 4d": 1, "the rest": 5}, "shares_within_0.3_eV_of_the_conduction_band_bottom_percent": {"W 5d": 57, "O 2p": 22, "Mn 3d": 4, "Y 4d": 3, "the rest": 14}, "shares_of_the_highest_filled_state_percent": {"Mn 3d": 48, "O 2p": 43, "W 5d": 3, "Y 4d": 1, "the rest": 5}, "shares_of_the_lowest_empty_state_percent": {"W 5d": 55, "O 2p": 18, "Mn 3d": 4, "Y 4d": 1, "the rest": 21}}, "structure": {"cell": {"a": 5.36, "b": 5.536, "c": 9.556, "beta": 92.99}, "sites": [["Rb", "2a", 0.2349, 0, 0.0126], ["Y", "2a", 0.2684, 0.0528, 0.5003], ["Mn", "2a", 0.2558, 0.5038, 0.6984], ["W", "2a", 0.2196, 0.4932, 0.2756], ["O", "2a", 0.0617, 0.1897, 0.2615], ["O", "2a", 0.0735, 0.169, 0.7348], ["O", "2a", 0.1333, 0.448, 0.4916], ["O", "2a", 0.2952, 0.5115, 0.0957], ["O", "2a", 0.4271, 0.7626, 0.3485], ["O", "2a", 0.4836, 0.7916, 0.651]], "relaxed_in": "r²SCAN+U (U = 1.7 eV on Mn and 3 eV on W)", "starting_structure": "a calculated one from the Materials Project"}, "ground_state": {"method": "r²SCAN+U", "program": "our DFT code", "energy_above_hull_meV_per_atom": 27, "magnetic_order": "antiferromagnetic"}, "notes_on_the_results": {"notes": ["The highest energy at which Rb 4p holds most of the states is −10.17 eV, and the next band begins 3.45 eV above that."]}, "run_times": {"this_property": ["Our DFT code, r²SCAN+U single point with density of states (40 atoms, 45 k-points, 360-point k-mesh for the density of states, spin-polarised): 8.2 min on 16 vCPUs (Intel Xeon)."]}}